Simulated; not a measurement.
{"formula": "CaBi2Ta2O9", "space_group": "Cmc2_1", "property": "point defect", "of": {"defect": "F on O's site", "site": ["O", "4a", 0, 0.3274, 0.4297]}, "method": {"name": "r²SCAN supercell at one k-point, searched from several starting structures in PBEsol, corrected for its size, and set against HSE06's band edges", "program": "VASP 6.6.1, with our DFT code for the band edges and the permittivity, and pydefect 0.10.1 for the correction", "known_error": "Twenty donors' levels were 0.15 eV from measured ones on average, but the seven deeper than 0.1 eV were 0.4 off and the worst 1.4; formation energies were 0.5 eV off for Schottky and Frenkel pairs, nearly all in halides, and a like calculation of neutral oxygen vacancies was 0.8 eV off."}, "notes": ["Only the nearest neighbours are listed, so longer bonds may be left out. In such a compound of Bi and Ta, HSE06's gap may be too wide as well as too narrow, and the levels' depths err with it. The edges' error also passes into the formation energies of charged states, and of those with a shallow or localised carrier.", "The remaining notes are on the crystal's structure and ground state.", "With spin–orbit coupling a gap in r²SCAN is usually too narrow, so it needn't be nearer the real one than the gap without."], "caution": "Some of these results are doubtful; see the notes after them.", "values": {"host_band_gap_eV": 4.25, "stable_charges": [1, 0], "further_charges_may_be_stable": true, "transition_levels": [{"charges": "+1/0", "above_valence_band_eV": null, "below_conduction_band_eV": null}], "formation_energy_with_fermi_level_at_valence_band_top_eV": {"+1": -2.34, "0": null}, "formation_energy_with_fermi_level_in_mid_gap_eV": -0.22, "growth_for_these_energies": {"favours_the_defect": "most", "chemical_potentials_from_elements_at_0_K_eV": {"F": -3.83, "O": -2.29}, "in_equilibrium_with": ["elemental Bi", "solid CaF₂ from the Materials Project", "solid BiTaO₄ from the Materials Project", "solid CaTa₂O₆ from the Materials Project"]}, "unpaired_electrons": {"+1": 0, "0": 1}}, "structure": {"cell": {"a": 25.101, "b": 5.435, "c": 5.491}, "sites": [["Ca", "4a", 0, 0.2447, 0], ["Bi", "8b", 0.1989, 0.2213, 0.0418], ["Ta", "8b", 0.0815, 0.2525, 0.4659], ["O", "4a", 0, 0.3274, 0.4297], ["O", "8b", 0.0615, 0.0371, 0.7342], ["O", "8b", 0.0858, 0.4483, 0.1515], ["O", "8b", 0.1543, 0.1722, 0.4522], ["O", "8b", 0.251, 0.484, 0.2635]], "relaxed_in": "r²SCAN", "starting_structure": "a measured one from the Crystallography Open Database"}, "ground_state": {"method": "r²SCAN", "program": "our DFT code", "energy_above_hull_meV_per_atom": 0, "magnetic_order": "none"}, "notes_on_the_results": {"notes": ["Charges from +1 to −1 were calculated, in a supercell of 112 atoms whose images lie 11.0 Å apart. There, at one mean-value k-point, away from Γ, VASP relaxed twelve defect structures with PBEsol, and then, with r²SCAN, the best at each charge that the defect held. A relaxation stops, often at its first step in the second functional, once it is predicted to gain under 4 meV more in the first or 8 meV in the second, and that gain is counted. One that runs out of steps may have up to 50 meV left. The size correction (after Kumagai and Oba) uses a static permittivity of 55 to 68 by axis. Of three sites it is on the one that is lowest at a charge of +1, by 0.01 and 0.46 eV in PBEsol. Its other charges were started only there, and on another site its levels may differ. Of the five sites that O has, only three were calculated.", "Aligned by the mean electrostatic potential, HSE06's valence-band top lies 0.54 eV below r²SCAN's, and its conduction-band bottom 0.28 eV above r²SCAN's, whose gap is 3.43 eV with the supercell's settings. These values leave out spin–orbit coupling, which narrows the ground state's gap by 0.15 eV. Unless it is said below, a deep level stays put while those edges move, so its depth changes by that edge's shift.", "It isn't known whether the defect can turn negative.", "At a charge of +1, it has 2 Ta at 2.28 Å, 2 Ca at 2.38 to 2.46 Å and 7 O at 2.66 to 2.77 Å, where O had 2 Ta at 2.10 Å, 2 Ca at 2.36 to 2.40 Å and 7 O at 2.72 to 2.77 Å. At a charge of 0 the defect has the localised electron. 40% of its orbital is on one Ta, with 41% in all on five more Ta, up to 5.5 Å away. The first Ta's 5 bonds to O, of 1.82 to 2.05 Å, change by between −0.01 and +0.08 Å, and its bond to F, of 2.27 Å, lengthens by 0.02 Å.", "At a charge of −1 the extra electrons spread widely from each of the search's usual starting structures that settled in PBEsol, whose conduction band lies too low. So four distorted starting structures were relaxed again at a k-point where that band lies 0.36 eV higher. None gave a settled structure with those electrons localised in the gap. A DX centre isn't ruled out.", "These further numbers aren't settled. The distortion that traps the electron costs 0.78 eV, so that its light would peak at 3.40 eV.", "At a charge of 0 the electron is loosely trapped. In our tests such ones came out up to 1.1 eV deeper than in HSE06, so that charge's energy and levels aren't settled.", "These numbers aren't settled, and are only for information. With the Fermi level at the valence-band top, the formation energy came out at 1.83 eV at a charge of 0. A localised carrier's energy is from an orbital of the distorted cell without it, and moves with its band edge from r²SCAN to HSE06. Counted from the valence-band top, the runs put the level (+1/0) at 4.18 eV.", "F₂ and O₂ are taken as no richer than at 1000 K and 1 bar, and all else is at 0 K. With the Fermi level less than 2.34 eV above the valence-band top its energy is below zero, so it would form until it had pushed the Fermi level back.", "The remaining notes are on the crystal's structure and ground state.", "Learned potentials relaxed some other structures of this formula and put them higher, and DFT didn't calculate them, so one may still be lower.", "Without spin–orbit coupling, a wide gap in r²SCAN of an oxide of Bi is typically within about 10% of the measured edge of absorption."]}, "run_times": {"this_property": ["Our DFT code, r²SCAN single point (28 atoms, 36 k-points): 22 s on 4 vCPUs (AMD EPYC).", "Our DFT code, HSE06 single point with band energies (28 atoms, 20 k-points, bands at 2 k-points): 2.3 min on 16 vCPUs (AMD EPYC).", "Our DFT code, r²SCAN single point with band energies (28 atoms, 72 k-points, bands at 4 k-points): 21 s on 16 vCPUs (AMD EPYC).", "Our DFT code, r²SCAN DFPT Γ-point phonons, permittivity and Born charges with their ground state (28 atoms, 36 k-points, further k-points of its own for the field's response): 5.5 min on 4 vCPUs (Intel Xeon 6975P-C).", "Our DFT code, r²SCAN DFPT Γ-point phonons with their ground state (28 atoms, 100 k-points): 2.7 min on 16 vCPUs (AMD EPYC).", "pydefect, finite-size charge corrections, 14 runs: 2 to 3 s each on 4 vCPUs (AMD EPYC), summing to 39 s.", "Its runs, timed or not, include those on the perfect crystal, and any on an element, but not those behind its hull of competing phases."]}}